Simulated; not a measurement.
{"formula": "Cu3Ag", "space_group": "C2/c", "property": "Bader charges", "method": {"name": "r²SCAN, with Bader's analysis of the density", "program": "our DFT code", "known_error": "In our tests on over 100 crystals, our DFT code's and VASP's mean charges of an element differed by 0.01 e in the median, and by about 0.3 e at most, in perchlorates, where our DFT code's match a calculation with all the electrons."}, "notes": ["A Bader charge is not an oxidation state: in a salt it's usually smaller, and in an alloy it also counts how the atoms share the space.", "Our own script averages the atoms' charges, and gives any maximum of the density on a bond between two like atoms of a non-metal or metalloid to those atoms.", "Electrons between the atoms, as in an electride, count as an atom's unless the density has a maximum there."], "caution": "The crystal's structure or ground state is in some doubt; see the notes after the results.", "structure": {"cell": {"a": 5.268, "b": 10.553, "c": 4.584, "beta": 125.46}, "sites": [["Cu", "4e", 0, 0.0515, 0.25], ["Cu", "4e", 0, 0.5651, 0.25], ["Cu", "4e", 0, 0.816, 0.25], ["Ag", "4e", 0, 0.318, 0.25]], "relaxed_in": "r²SCAN", "starting_structure": "a calculated one from the Open Quantum Materials Database"}, "values": {"mean_charges_e": {"Cu": 0.04, "Ag": -0.13}, "mean_basin_volumes_Å3": {"Cu": 12.1, "Ag": 15.5}}, "ground_state": {"method": "r²SCAN", "program": "our DFT code", "energy_above_hull_meV_per_atom": 101, "magnetic_order": "none"}, "notes_on_the_results": {"notes": ["The remaining notes are on the crystal's structure and ground state.", "Another structure of this formula, one from OQMD in space group P4/nmm, lies 43 meV per atom below the crystal."]}, "run_times": {"this_property": ["Our DFT code, r²SCAN single point with Bader charges (8 atoms, 960 k-points): 26 s on 16 vCPUs (Intel Xeon)."]}}